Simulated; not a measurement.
{"formula": "BaMg2F8", "space_group": "C2/m", "property": "electric field gradients and quadrupole couplings", "method": {"name": "r²SCAN", "program": "dft", "known_error": "In our tests on 74 crystals, 83 quadrupole couplings of various elements lay typically 10% from the measured ones, and within 25% four times in five, though small ones can be far off."}, "notes": ["The gradients are for atoms at rest. Vzz is the tensor's principal value of largest size. A coupling is the size of eQVzz/h, for the isotope's tabulated quadrupole moment Q (Stone, IAEA, INDC(NDS)-0833, 2021). A site's number counts its element's sites in the structure's order.", "The remaining notes are on the crystal's structure and ground state.", "The gap of a halide in r²SCAN is typically 25 to 35% too narrow, by our tests."], "caution": "Some of these results are doubtful; see the notes after them.", "structure": {"cell": {"a": 6.175, "b": 11.079, "c": 3.921, "beta": 91.35}, "sites": [["Ba", "2a", 0, 0, 0], ["Mg", "4h", 0, 0.2711, 0.5], ["F", "4g", 0, 0.2539, 0], ["F", "4i", 0.4434, 0, 0.1557], ["F", "8j", 0.2215, 0.1318, 0.5126]], "relaxed_in": "r²SCAN", "starting_structure": "a calculated one from the Alexandria database"}, "values": {"sites": {"Ba": {"Vzz_1e21_V_per_m2": -5.92, "asymmetry": 0.38, "isotope": "137Ba", "quadrupole_coupling_size_MHz": 33.8, "highest_NQR_line_MHz": 17.3}, "Mg": {"Vzz_1e21_V_per_m2": 1.41, "asymmetry": 0.72, "Vzz_axis": "along b", "isotope": "25Mg", "quadrupole_coupling_size_MHz": 6.77, "highest_NQR_line_MHz": 1.88}, "F1": {"Vzz_1e21_V_per_m2": 5.23, "asymmetry": 0.67}, "F2": {"Vzz_1e21_V_per_m2": 60.0, "asymmetry": 0.04}, "F3": {"Vzz_1e21_V_per_m2": -2.93, "asymmetry": 0.81}}}, "ground_state": {"method": "r²SCAN", "program": "dft", "energy_above_hull_meV_per_atom": 68, "magnetic_order": "none"}, "notes_on_the_results": {"notes": ["Where the asymmetry is near 1, Vzz's sign and axis say little."]}, "run_times": {"this_property": ["r²SCAN single point with electric field gradients (11 atoms, 288 k-points): 17 s on 4 vCPUs (AMD EPYC)."]}}